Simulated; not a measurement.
{"formula": "HgCdSe2", "space_group": "Pmn2_1", "property": "spontaneous polarisation and its reversal", "method": {"name": "r²SCAN+rVV10, with a search for a non-polar structure from which the Berry phase could be followed, at 0 K", "program": "The DFT code, with our own scripts for that search", "known_error": "In our tests on eight crystals a second program repeated the reference's energy within about 4 meV per atom, but those references all had sound paths to their crystals, and lay less than 200 meV per atom above them."}, "notes": ["The reference was relaxed with its symmetry held, and is given with its own axes, origin and order of sites.", "The search went on to far references, which take a large shear, or a shift of over 1.2 Å for some atom or 0.56 Å as a root mean square.", "Of three far references that were found, DFT was given only the two that a learned potential, PET-OMat, chose after relaxing each itself. No value here is the potential's.", "The values leave out spin–orbit coupling.", "The remaining notes are on the crystal's structure and ground state.", "The ground state's two gaps alone don't show whether spin–orbit coupling has inverted the bands."], "caution": "Some of these results are doubtful; see the notes after them.", "structure": {"cell": {"a": 4.334, "b": 7.478, "c": 7.086}, "sites": [["Hg", "2a", 0, 0.085, 0], ["Cd", "2a", 0, 0.4171, 0.4987], ["Se", "2a", 0, 0.0841, 0.6236], ["Se", "2a", 0, 0.4206, 0.1254]], "relaxed_in": "r²SCAN+rVV10", "starting_structure": "a calculated one from the Alexandria database"}, "values": {"spontaneous_polarisation_μC_per_cm2": null, "switching_barrier_upper_bound_meV_per_atom": null, "polar_well_depth_upper_bound_meV_per_atom": null, "ideal_switching_field_upper_bound_MV_per_cm": null, "reference_energy_above_the_crystal_meV_per_atom": 101, "reference_structure": {"space_group": "Pmmn", "origin_choice": 2, "cell": {"a": 4.571, "b": 6.132, "c": 7.885}, "sites": [["Hg", "2a", 0.25, 0.25, 0.0832], ["Cd", "2b", 0.25, 0.75, 0.417], ["Se", "2a", 0.25, 0.25, 0.4186], ["Se", "2b", 0.25, 0.75, 0.0833]]}}, "ground_state": {"method": "r²SCAN+rVV10", "program": "dft", "energy_above_hull_meV_per_atom": 18, "magnetic_order": "none"}, "notes_on_the_results": {"notes": ["No polarisation or barrier is given. The reference is a non-polar structure halfway to the reversed crystal, but it has no gap, or one under 0.15 eV, in r²SCAN+rVV10 (whose gaps are usually too narrow). Each atom is taken straight to a nearby place of its kind in the reversed copy, so routes on which a group turns far, and most on which layers slide, aren't tried.", "With no path to it, a reference this high says little of how firmly the crystal is polar, and no depth is given for the polar well.", "A far one, in space group Pnnm, lies 27.8 meV per atom above the crystal. It gives no polarisation, since on the way to it the gap closes, or falls under 0.15 eV, in r²SCAN+rVV10 (whose gaps are usually too narrow).", "A far one, in space group P4/mmm, lies 71.7 meV per atom above the crystal. It gives no polarisation, since it has no gap, or one under 0.15 eV, in r²SCAN+rVV10 (whose gaps are usually too narrow).", "The remaining notes are on the crystal's structure and ground state.", "In r²SCAN+rVV10, a gap as narrow as this crystal's is often half the real one, or less."]}, "run_times": {"this_property": ["r²SCAN+rVV10 relaxation, 5 runs (8 atoms): from 12 s (90 k-points, 8 steps) to 20 s (90 k-points, 12 steps) on 16 vCPUs (AMD EPYC), summing to 72 s.", "r²SCAN+rVV10 relaxation (8 atoms, 90 k-points, 2 steps): 15 s on 4 vCPUs (AMD EPYC).", "r²SCAN+rVV10 single point, 3 runs (8 atoms): from 17 s (180 k-points) to 30 s (384 k-points) on 4 vCPUs (AMD EPYC), summing to 65 s.", "The learned potential PET-OMat, screening of polarisation-switching paths (8 atoms, 3 paths): 12 s on 4 vCPUs (AMD EPYC).", "r²SCAN+rVV10 single point with band energies, 2 runs (8 atoms, 54 k-points): 11 s (bands at 11 k-points) and 17 s (bands at 78 k-points) on 4 vCPUs (AMD EPYC).", "r²SCAN+rVV10 single point with Berry-phase polarisation, 10 runs (8 atoms, 200 k-points): 51 s to 1.7 min each on 4 vCPUs (AMD EPYC), summing to 13 min.", "Together these used 80 vCPU-minutes."]}}